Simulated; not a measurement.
{"formula": "CdBr2", "space_group": "R-3m", "property": "band gap", "method": {"name": "HSE06, without phonons or spin–orbit coupling, but for the values that name the coupling", "program": "dft", "known_error": "In our tests on ten ionic halides to which it gave 4 to 6 eV, HSE06 was 1.1 to 2.6 eV narrower than the measured band gap."}, "notes": ["HSE06's band edges were sought on its k-mesh, at points where the ground state's bands lie at or near their edges, and where its own levels pointed to a narrower gap. So a place that symmetry doesn't fix is usually taken from those bands, and is only rough.", "The change that spin–orbit coupling makes to the gap is from HSE06 made self-consistent with it.", "Coordinates of k are in the reciprocal axes of the conventional cell."], "values": {"band_gap_eV": 4.02, "gap_type": "indirect", "valence_top_at": "near k = (0.17, 0.18, 0.02)", "conduction_bottom_at": "Γ", "least_direct_gap_eV": 4.2, "least_direct_gap_at": "Γ", "band_gap_with_spin_orbit_eV": 3.89, "valence_top_with_spin_orbit_at": "zone-boundary point k = (0, 0, 1.5)", "least_direct_gap_with_spin_orbit_eV": 4.03}, "measured": ["Measured: band gap 4.47 eV.", "Measured: band gap 4.5 eV."], "structure": {"cell": {"a": 3.981, "c": 18.869}, "sites": [["Cd", "3a", 0, 0, 0], ["Br", "6c", 0, 0, 0.2503]], "relaxed_in": "r²SCAN+rVV10", "starting_structure": "a calculated one from the Materials Project"}, "ground_state": {"method": "r²SCAN+rVV10", "program": "dft", "energy_above_hull_meV_per_atom": 0, "band_gap_eV": 3.39, "magnetic_order": "none"}, "run_times": {"this_property": ["HSE06 single point with band energies (3 atoms, 64 k-points, bands at 4 k-points): 7 s on 16 vCPUs (AMD EPYC).", "r²SCAN+SOC single point with band energies (3 atoms, 108 k-points, with a search for the band edges over many further k-points): 8 s on 4 vCPUs (AMD EPYC).", "HSE06+SOC single point with band energies (3 atoms, 64 k-points, bands at 2 k-points): 29 s on 16 vCPUs (AMD EPYC).", "r²SCAN single point, 2 runs (3 atoms): 5 s (108 k-points) and 6 s (500 k-points) on 4 vCPUs (AMD EPYC).", "r²SCAN single point with band energies, 3 runs (3 atoms, 108 k-points): from 4 s (bands at 35 k-points) to 6 s (bands at 89 k-points) on 4 vCPUs (AMD EPYC), summing to 15 s.", "Together these used 12 vCPU-minutes."]}}